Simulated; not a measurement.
{"formula": "Rb(H2SeO3)(HSeO3)", "space_group": "P2_12_12_1", "property": "elastic stiffness", "method": {"name": "r²SCAN, from the stresses under strains of about 1% with the atoms relaxed, at 0 K", "program": "dft", "known_error": "In our tests of r²SCAN on semiconductors and insulators without moments, the bulk modulus was typically 6% from the measured one (167 crystals), and the shear modulus 4%, mostly too high (57)."}, "notes": ["The constants are the independent ones, in Voigt's notation, with x along a and y in the plane of a and b.", "The first three moduli are a polycrystal's, as Hill's means of Reuss's and Voigt's bounds, and they give the sound speeds and the Debye temperature. The hydrostatic bulk modulus is a single crystal's, in the limit of zero pressure. The minimum conductivity is Cahill's estimate of what vibrations alone would carry in the same solid fully disordered, at high temperature, and isn't the crystal's.", "An elastically stable crystal can still have unstable vibrations.", "The remaining notes are on the crystal's structure and ground state.", "The gap in r²SCAN is typically 20 to 30% too narrow, by our tests."], "caution": "The crystal's structure or ground state is in some doubt; see the notes after the results.", "structure": {"cell": {"a": 5.941, "b": 6.268, "c": 17.84}, "sites": [["Rb", "4a", 0.016, 0.0224, 0.3341], ["H", "4a", 0.0269, 0.2485, 0.7174], ["H", "4a", 0.1502, 0.0416, 0.1375], ["H", "4a", 0.2275, 0.7041, 0.5158], ["Se", "4a", 0.0215, 0.9171, 0.9945], ["Se", "4a", 0.0378, 0.4476, 0.8557], ["O", "4a", 0.0276, 0.4461, 0.4129], ["O", "4a", 0.055, 0.72, 0.8311], ["O", "4a", 0.1742, 0.3234, 0.7879], ["O", "4a", 0.2053, 0.5654, 0.5444], ["O", "4a", 0.2389, 0.9025, 0.6773], ["O", "4a", 0.2437, 0.0721, 0.9769]], "relaxed_in": "r²SCAN", "starting_structure": "a measured one from the Crystallography Open Database"}, "values": {"bulk_modulus_GPa": 18.8, "shear_modulus_GPa": 10.6, "young_modulus_GPa": 26.8, "poisson_ratio": 0.26, "elastically_stable": true, "elastic_constants_GPa": {"C11": 33.5, "C12": 13.1, "C13": 13.6, "C22": 24.1, "C23": 12.5, "C33": 35.6, "C44": 13.8, "C55": 12.0, "C66": 10.8}, "density_g_per_cm3": 3.42, "hydrostatic_bulk_modulus_GPa": 18.4, "bulk_modulus_bounds_GPa": [18.4, 19.1], "shear_modulus_bounds_GPa": [10.3, 10.9], "universal_anisotropy_index": 0.31, "bulk_over_shear_modulus": 1.76, "young_moduli_along_x_y_z_GPa": [24.8, 17.3, 27.4], "linear_compressibilities_along_x_y_z_per_TPa": [13.9, 27.1, 13.3], "longitudinal_sound_speed_km_per_s": 3.1, "transverse_sound_speed_km_per_s": 1.76, "mean_sound_speed_km_per_s": 1.96, "debye_temperature_K": 243, "minimum_lattice_thermal_conductivity_W_per_m_K": 0.64}, "ground_state": {"method": "r²SCAN", "program": "dft", "energy_above_hull_meV_per_atom": 0, "magnetic_order": "none"}, "notes_on_the_results": {"notes": ["The remaining notes are on the crystal's structure and ground state.", "Learned potentials relaxed some other structures of this formula and put them higher, and DFT didn't calculate them, so one may still be lower."]}, "run_times": {"this_property": ["r²SCAN relaxation in a fixed cell for the elastic constants, 7 runs (48 atoms, 32 k-points): from 33 s (4 steps) to 4.2 min (9 steps) on 16 vCPUs, summing to 11 min."]}}